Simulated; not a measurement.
{"material": "amorphous SiO₂/largely crystalline HfO₂ with an oxide layer of 50% La and 50% Mg", "family": "dipole layers between amorphous silica and largely crystalline hafnia", "design": {"dopant": "La", "codopant": "Mg", "share": 50}, "added_cations_1e14_per_cm2": {"La": 3.63, "Mg": 3.63}, "method": "Learned potentials made this structure. NEP89 quenched the two films, and PET-MAD relaxed them, and then, with every mass set to 25 u, melted the middle of the stack at 5000 K, held it at 3200 K for 4.5 ps, cooled it to 1400 K in 9 ps and then to 100 K, and relaxed it. r²SCAN at 500 eV (PAW, Γ point, dipole correction) then relaxed it for up to 12 steps, towards 0.12 eV/Å. Atoms tagged 0 stayed where the potentials put them, and those tagged 2 moved as one body. The undoped stacks' and crystalline oxides' values were calculated beforehand in the DFT code, with the same PAW files. A threshold shift is the vacuum step of a blank, which is the same stack with a layer of HfO₂, less this stack's.", "check_against_measurements": "This method missed its check: for six elements, differences between mean shifts were 0.32 V off, where 0.25 was allowed and predicting no change gives 0.44. That supports a large change's direction, and not its size. The other quantities are unchecked.", "limits": "There is no silicon channel, gate metal or fixed charge, and the layer was put at the interface by hand. The potentials have no explicit long-range electrostatics. PET-MAD's energies favour large dipoles more than r²SCAN's do, so it probably exaggerates differences between layers. The slab's free faces can set its gap. The melt's height is fixed by an assumed volume for each oxide, which the added thickness mostly repeats.", "note": "This is one small glass. Its step scatters from glass to glass by 0.6 to 1.2 V, depending on the layer, so only the mean of many is a prediction. A state's shares are as the DFT code divides it among the atoms, and another division would give other shares.", "zero_of_the_shifts": "The blank only adds HfO₂ to HfO₂, which should shift nothing, yet its vacuum step lies 0.26 ± 0.05 V from that of the stack with no layer, for an unknown cause. So the zero of these shifts is unsure by about that much, and those from the blank were mostly more negative than the measured ones.", "threshold_shift_of_all_cells_V": {"mean": -0.512, "standard_error": 0.077, "cells": 128, "mean_from_the_stack_with_no_layer": -0.247}, "r2SCAN": {"vacuum_step_hafnia_less_silica_eV": -1.247, "slab_gap_eV": 3.468, "highest_filled_state_shares": {"Si": 0.05, "O": 0.94, "Hf": 0.0, "La": 0.0, "Mg": 0.02}, "lowest_empty_state_shares": {"Si": 0.0, "O": 0.37, "Hf": 0.63, "La": 0.0, "Mg": 0.0}, "threshold_shift_V": 0.086, "largest_force_left_eV_per_angstrom": 0.072, "dopants": {"La": {"effective_coordination_number": 5.55, "oxygen_bond_angstrom": 2.446, "share_of_its_oxygens_on_Si": 0.41, "share_of_its_oxygens_on_Hf": 0.68}, "Mg": {"effective_coordination_number": 4.47, "oxygen_bond_angstrom": 2.02, "share_of_its_oxygens_on_Si": 0.31, "share_of_its_oxygens_on_Hf": 0.75}}, "Si_O_Si_bridges": 43, "oxygens_on_one_Si": 10, "O_O_bonds": 0}, "structure_from_the_learned_potentials": {"cell_angstrom": [10.5, 10.5, 29.0], "elements": "Si Si O O Si O Si O Si Si O O O O O O Si O O Si O O Si O O O O O Si O O O O Si O O Si Si O O Si O Si Si O O Si Si O O O O O O Si O O O O O O O Si O O Si O Si Si O O Si O O O O O O Hf O Hf O O O Hf O O O O O O O Hf O O Hf O O O Hf O Hf Hf Hf Hf O Hf O Hf Hf O Hf O O O O O Hf O O Hf Hf O O Hf Hf O O O O O O O O O Hf Hf O O O Hf O Hf Hf O La O Mg La O Mg O La Mg O O O O Mg La O O", "tags": "010100001110000111011110010011111110011000011100010101100011100111101110222111122111211111221222111121221221211221212112212121111211122211211112111111111111111111", "positions_angstrom": [[4.026, 0.804, 6.127], [8.814, 4.448, 10.178], [7.85, 9.579, 5.281], [8.098, 5.898, 10.01], [6.425, 9.243, 6.039], [7.815, 1.216, 8.495], [9.622, 6.257, 5.956], [5.628, 2.714, 8.774], [5.048, 7.866, 11.063], [2.897, 2.417, 10.752], [2.3, 5.722, 11.76], [0.784, 2.546, 5.436], [5.471, 4.987, 5.487], [0.204, 5.222, 5.256], [9.85, 6.064, 7.575], [6.2, 7.591, 9.921], [7.07, 2.348, 9.313], [2.03, 9.811, 9.422], [6.724, 6.075, 7.548], [6.701, 6.221, 9.205], [10.351, 4.548, 9.759], [3.586, 3.746, 10.178], [2.167, 3.226, 13.583], [9.876, 7.841, 5.609], [8.093, 5.905, 5.447], [2.631, 9.925, 12.123], [2.8, 4.302, 5.375], [1.184, 4.244, 7.449], [8.956, 7.863, 13.736], [6.877, 2.03, 10.886], [1.629, 6.223, 9.101], [2.071, 1.842, 9.474], [8.791, 3.602, 11.576], [4.701, 4.01, 9.056], [5.618, 5.138, 9.719], [3.598, 0.368, 7.66], [8.024, 10.09, 8.404], [2.196, 6.717, 10.556], [7.86, 8.871, 14.39], [4.524, 2.376, 5.971], [1.084, 0.961, 5.739], [5.212, 10.276, 5.655], [9.383, 9.387, 5.851], [9.114, 9.883, 11.372], [0.796, 3.83, 14.207], [4.058, 1.374, 11.19], [1.238, 4.073, 5.837], [2.177, 0.593, 8.449], [4.113, 4.438, 7.628], [5.124, 9.485, 11.321], [6.049, 7.687, 5.64], [3.645, 7.478, 10.332], [2.629, 0.649, 5.259], [8.411, 9.676, 9.931], [7.946, 2.283, 12.074], [6.734, 9.429, 7.641], [9.28, 9.691, 7.456], [1.032, 0.646, 7.327], [8.046, 3.588, 9.055], [3.44, 4.186, 13.784], [1.188, 7.94, 11.022], [10.432, 10.447, 5.158], [4.257, 4.004, 6.07], [8.579, 0.721, 12.205], [5.145, 7.18, 12.548], [1.559, 9.478, 10.914], [0.212, 10.29, 11.341], [0.467, 5.274, 8.469], [4.215, 0.054, 12.11], [9.01, 8.506, 12.194], [1.976, 2.667, 12.06], [6.55, 6.152, 5.954], [5.413, 9.804, 23.03], [7.878, 8.384, 21.688], [2.863, 9.927, 23.144], [0.992, 1.448, 17.356], [2.918, 9.966, 15.606], [8.958, 2.909, 19.067], [4.284, 1.193, 15.466], [10.386, 9.955, 23.186], [9.714, 1.381, 22.834], [2.486, 1.938, 14.622], [0.106, 8.275, 21.082], [5.607, 8.467, 15.848], [9.482, 4.718, 22.701], [8.217, 8.545, 17.522], [8.275, 2.285, 16.444], [7.618, 6.178, 19.709], [5.318, 5.159, 20.904], [10.387, 5.16, 20.93], [2.974, 6.585, 23.071], [7.903, 4.532, 21.517], [4.552, 1.464, 19.289], [0.478, 3.044, 22.98], [8.347, 6.41, 23.161], [6.634, 9.989, 21.46], [3.526, 2.963, 19.747], [5.687, 5.645, 15.107], [7.495, 4.851, 17.632], [2.288, 10.176, 17.641], [5.442, 1.328, 21.225], [3.744, 7.859, 19.293], [4.118, 8.267, 22.582], [1.808, 3.04, 21.454], [7.552, 1.602, 18.144], [2.63, 8.294, 21.168], [1.519, 9.99, 21.537], [8.238, 6.423, 13.962], [4.17, 1.081, 22.834], [0.515, 2.973, 16.017], [2.096, 4.215, 16.648], [9.54, 8.06, 22.738], [0.287, 6.47, 23.042], [5.244, 8.298, 20.911], [2.708, 4.832, 21.227], [1.052, 3.304, 19.552], [5.695, 1.771, 23.842], [5.952, 5.046, 18.859], [9.049, 0.276, 18.704], [8.565, 2.99, 23.542], [6.844, 6.359, 21.644], [4.051, 4.698, 15.762], [7.953, 0.9, 22.113], [5.484, 7.295, 18.483], [4.237, 4.968, 22.736], [6.37, 8.968, 17.598], [10.45, 7.972, 14.38], [3.694, 9.955, 19.193], [1.048, 10.11, 19.389], [3.394, 3.045, 22.905], [0.17, 1.227, 21.159], [6.089, 2.81, 18.866], [4.335, 4.992, 17.764], [5.466, 6.797, 23.018], [2.648, 1.176, 21.313], [1.601, 6.494, 21.473], [9.16, 5.07, 18.885], [6.474, 10.405, 19.346], [5.926, 4.323, 23.522], [9.952, 4.534, 16.747], [0.053, 1.626, 19.117], [3.01, 6.525, 15.06], [9.913, 8.803, 18.528], [6.755, 2.838, 22.603], [2.898, 8.194, 17.505], [7.909, 0.616, 14.846], [10.17, 6.758, 18.371], [2.616, 4.436, 18.771], [0.868, 6.521, 16.219], [2.358, 6.432, 19.45], [3.762, 8.148, 15.776], [7.452, 2.584, 13.558], [7.622, 4.39, 15.271], [3.572, 6.031, 13.121], [6.315, 0.451, 16.75], [4.749, 0.386, 13.599], [5.125, 2.958, 15.624], [3.68, 1.231, 17.398], [6.354, 7.379, 14.31], [1.055, 10.181, 14.254], [0.511, 9.107, 16.961], [10.221, 1.26, 14.89]]}, "structure_after_r2SCAN": {"cell_angstrom": [10.5, 10.5, 29.0], "elements": "Si Si O O Si O Si O Si Si O O O O O O Si O O Si O O Si O O O O O Si O O O O Si O O Si Si O O Si O Si Si O O Si Si O O O O O O Si O O O O O O O Si O O Si O Si Si O O Si O O O O O O Hf O Hf O O O Hf O O O O O O O Hf O O Hf O O O Hf O Hf Hf Hf Hf O Hf O Hf Hf O Hf O O O O O Hf O O Hf Hf O O Hf Hf O O O O O O O O O Hf Hf O O O Hf O Hf Hf O La O Mg La O Mg O La Mg O O O O Mg La O O", "tags": "010100001110000111011110010011111110011000011100010101100011100111101110222111122111211111221222111121221221211221212112212121111211122211211112111111111111111111", "positions_angstrom": [[4.026, 0.804, 6.127], [8.806, 4.452, 10.167], [7.85, 9.579, 5.281], [8.066, 5.896, 10.03], [6.425, 9.243, 6.039], [7.815, 1.216, 8.495], [9.622, 6.257, 5.956], [5.628, 2.714, 8.774], [4.961, 7.896, 10.989], [2.802, 2.445, 10.705], [2.287, 5.714, 11.644], [0.784, 2.546, 5.436], [5.471, 4.987, 5.487], [0.204, 5.222, 5.256], [9.85, 6.064, 7.575], [6.153, 7.602, 9.896], [7.077, 2.368, 9.275], [1.985, 9.843, 9.444], [6.724, 6.075, 7.548], [6.678, 6.226, 9.205], [10.348, 4.577, 9.771], [3.582, 3.74, 10.181], [1.803, 3.142, 13.421], [9.876, 7.841, 5.609], [8.093, 5.905, 5.447], [2.528, 9.874, 12.126], [2.8, 4.302, 5.375], [1.184, 4.244, 7.449], [8.682, 7.763, 13.679], [6.84, 2.028, 10.83], [1.625, 6.255, 9.02], [2.06, 1.891, 9.38], [8.781, 3.56, 11.541], [4.694, 4.002, 9.058], [5.602, 5.14, 9.72], [3.598, 0.368, 7.66], [8.024, 10.09, 8.404], [2.163, 6.74, 10.478], [7.624, 8.8, 14.35], [4.524, 2.376, 5.971], [1.084, 0.961, 5.739], [5.212, 10.276, 5.655], [9.383, 9.387, 5.851], [9.013, 9.853, 11.356], [0.41, 3.724, 14.003], [3.91, 1.39, 11.244], [1.238, 4.073, 5.837], [2.177, 0.593, 8.449], [4.113, 4.438, 7.628], [5.032, 9.514, 11.285], [6.049, 7.687, 5.64], [3.573, 7.552, 10.221], [2.629, 0.649, 5.259], [8.358, 9.632, 9.912], [7.892, 2.273, 12.017], [6.734, 9.429, 7.641], [9.28, 9.691, 7.456], [1.032, 0.646, 7.327], [8.06, 3.605, 9.018], [3.081, 4.074, 13.672], [1.103, 7.913, 10.958], [10.432, 10.447, 5.158], [4.257, 4.004, 6.07], [8.485, 0.698, 12.168], [4.996, 7.176, 12.451], [1.482, 9.449, 10.904], [0.116, 10.236, 11.346], [0.467, 5.274, 8.469], [4.08, 0.034, 12.1], [8.85, 8.497, 12.186], [1.707, 2.672, 11.866], [6.55, 6.152, 5.954], [4.749, 9.685, 22.822], [7.215, 8.266, 21.48], [2.199, 9.808, 22.935], [0.453, 1.35, 17.176], [2.456, 9.891, 15.436], [8.355, 2.794, 18.885], [3.867, 1.115, 15.392], [9.722, 9.836, 22.978], [9.051, 1.262, 22.625], [2.085, 1.812, 14.403], [-0.57, 8.156, 20.859], [5.164, 8.378, 15.661], [8.818, 4.599, 22.492], [7.62, 8.397, 17.426], [7.675, 2.16, 16.264], [7.031, 6.052, 19.529], [4.667, 5.032, 20.699], [9.72, 5.051, 20.713], [2.31, 6.466, 22.863], [7.239, 4.414, 21.308], [3.955, 1.374, 19.082], [-0.186, 2.925, 22.772], [7.684, 6.291, 22.953], [5.97, 9.87, 21.252], [2.909, 2.837, 19.582], [5.226, 5.571, 14.853], [6.951, 4.727, 17.449], [1.717, 10.079, 17.436], [4.778, 1.21, 21.016], [3.131, 7.725, 19.072], [3.454, 8.148, 22.374], [1.144, 2.921, 21.246], [6.973, 1.516, 17.96], [1.967, 8.175, 20.959], [0.855, 9.872, 21.329], [7.905, 6.355, 13.849], [3.506, 0.962, 22.626], [0.066, 2.886, 15.812], [1.639, 4.108, 16.466], [8.876, 7.941, 22.53], [-0.376, 6.351, 22.834], [4.584, 8.178, 20.71], [2.044, 4.713, 21.019], [0.427, 3.214, 19.332], [5.031, 1.652, 23.634], [5.416, 4.885, 18.694], [8.461, 0.175, 18.45], [7.901, 2.871, 23.334], [6.18, 6.24, 21.436], [3.609, 4.628, 15.63], [7.29, 0.781, 21.904], [4.898, 7.214, 18.3], [3.573, 4.849, 22.528], [5.792, 8.86, 17.465], [10.172, 7.793, 14.313], [3.11, 9.827, 18.963], [0.454, 10.015, 19.202], [2.73, 2.926, 22.697], [-0.497, 1.123, 20.948], [5.5, 2.714, 18.714], [3.794, 4.915, 17.632], [4.802, 6.678, 22.81], [1.984, 1.057, 21.105], [0.937, 6.376, 21.265], [8.617, 4.964, 18.695], [5.876, 10.308, 19.162], [5.262, 4.204, 23.314], [9.46, 4.394, 16.57], [-0.545, 1.513, 18.9], [2.622, 6.407, 14.928], [9.344, 8.691, 18.348], [6.091, 2.719, 22.394], [2.328, 8.064, 17.267], [7.3, 0.536, 14.66], [9.601, 6.653, 18.18], [2.053, 4.308, 18.584], [0.49, 6.425, 16.124], [1.742, 6.302, 19.22], [3.304, 8.083, 15.564], [7.232, 2.578, 13.426], [7.175, 4.315, 15.124], [3.51, 5.915, 13.054], [5.671, 0.378, 16.576], [4.631, 0.328, 13.595], [4.689, 2.885, 15.533], [3.072, 1.185, 17.234], [6.053, 7.33, 14.213], [0.563, 10.147, 14.1], [-0.05, 9.029, 16.796], [9.74, 1.217, 14.745]]}, "run_times": ["melt and quench of 2 cells with the learned potential PET-MAD, 64 runs (162 atoms): 2,331 to 4,431 s each on 4 vCPUs (AMD EPYC, Intel Xeon).", "r²SCAN relaxation, 128 runs (162 atoms): 132 to 919 s each on 16 vCPUs (AMD EPYC, Intel Xeon).", "HSE06 single point, 4 runs (162 atoms): 407 to 680 s each on 16 vCPUs (AMD EPYC, Intel Xeon)."]}